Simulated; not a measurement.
{"formula": "LaScP", "space_group": "P4/nmm", "property": "plasma frequency and Fermi velocity", "method": {"name": "r²SCAN", "program": "The DFT code and BoltzTraP2 26.3.1", "known_error": "In our tests on 28 metals, its plasma frequencies missed the measured ones by 13% in the median and were mostly too high, most of all in the magnets Fe and FeSn, at 1.7 and 2.6 times the measured."}, "notes": ["BoltzTraP2 interpolated the bands from 864 irreducible k-points. The sums over the Fermi surface are at 300 K, without spin–orbit coupling. The plasma frequency is Drude's, unscreened. All electrons are taken to have one mean free path λ, which isn't calculated. Correlations that make electrons heavier are left out.", "These are the figures of the magnetic order that is given, and can change much with that order.", "The remaining notes are on the crystal's structure and ground state.", "r²SCAN can give a metal moments that are too large, or that the real one lacks, and can choose the wrong order."], "values": {"plasma_frequency_eV": 2.16, "rms_fermi_velocity_1e5_m_per_s": 3.35, "resistivity_times_mean_free_path_1e-16_ohm_m2": 38.8, "lowest_plasma_frequency_eV": 1.89, "highest_plasma_frequency_eV": 2.28, "resistivity_times_mean_free_path_along_best_axis_1e-16_ohm_m2": 35.0, "resistivity_times_mean_free_path_along_worst_axis_1e-16_ohm_m2": 49.8, "spin_polarisation_of_current_percent": 55}, "structure": {"origin_choice": 2, "cell": {"a": 4.145, "c": 8.289}, "sites": [["La", "2c", 0.25, 0.25, 0.3518], ["Sc", "2a", 0.75, 0.25, 0], ["P", "2c", 0.25, 0.25, 0.7748]], "relaxed_in": "r²SCAN", "starting_structure": "a calculated one from the Alexandria database"}, "ground_state": {"method": "r²SCAN", "program": "dft", "energy_above_hull_meV_per_atom": 41, "magnetic_order": "ferromagnetic"}, "notes_on_the_results": {"notes": ["The plasma frequency is 2.28 eV in the ab plane and 1.89 along c, with a root mean square of 2.16.", "The resistivity times λ is 35.0 × 10⁻¹⁶ Ω m² in the ab plane and 49.8 along c, with a harmonic mean of 38.8.", "The mean plasma frequency is 1.90 eV for the majority spin and 1.03 eV for the minority spin, which add in squares. In these sums the two spins have 0.29 and 0.09 states per eV and atom, with root-mean-square velocities of 3.38 and 3.25 × 10⁵ m/s. With one relaxation time, the current's spin polarisation is 55%, in favour of the majority spin."]}, "run_times": {"this_property": ["r²SCAN single point with band energies (6 atoms, 576 k-points, bands at 65 k-points, spin-polarised): 65 s on 4 vCPUs (Intel Xeon).", "r²SCAN single point with band energies, 6 runs (6 atoms, 576 k-points, spin-polarised): from 9 s (bands at 354 k-points) to 15 s (bands at 320 k-points) on 16 vCPUs (AMD EPYC), summing to 78 s.", "BoltzTraP2, band interpolation and Boltzmann transport, 4 runs (6 atoms, 9 bands): from 4 s (65 irreducible k-points) to 8 s (864 irreducible k-points) on 4 vCPUs (Intel Xeon), summing to 21 s.", "Together these used 27 vCPU-minutes."]}}